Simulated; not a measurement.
{"film": "amorphous In–Ga–Zn oxide (In:Ga:Zn = 2:3:1)", "defect": "two H in an oxygen vacancy", "method": "Plane-wave PAW DFT in VASP 6.6.1, with the potentials In_d, Ga_d_GW, Zn, O and H, at 450 eV, in a periodic amorphous cell of about 72 metal atoms, made self-consistent at the one k-point (¼, ¼, ¼). Each run begins with a rough one in PBEsol, which in a charged cell gives a BRMIX warning, as it starts from neutral atoms. Every run is a single point at a structure that r²SCAN relaxed in our DFT code, in a cell that a learned potential had quenched. A defect's structure is a minimum from a search about one site. It needn't be the lowest there, nor its charge the stable one. The cell has one defect for about 100 O, and a uniform background cancels any charge. Its O are matched to the perfect film's by the least movement, which also names any vacant site, and a distance from the defect is from the nearest of that site and its H. r²SCAN and LAK are meta-GGAs, and HSE06 is a screened hybrid. A shift is a core electron's binding energy, as XPS sees it, less its element's mean in the perfect cell. An initial-state shift has no hole, and is that of the depth of r²SCAN's 1s level, for the metals too. A shift with the hole comes from the cost in total energy of taking an electron from one atom's O 1s, In 3d, Ga 2p or Zn 2p shell and out of the cell, while the valence electrons relax, without spin, and the atoms and the other core electrons are held. That cost less the 1s level's depth is set against its mean over eight O, or two atoms of that metal, drawn at random from the perfect cell, and the difference is added to the initial-state shift. A defect's cell is aligned with the perfect one on the levels of the half of the atoms that lie furthest from the defect. The atoms described are any hydroxyl's O, the nearest metal to any H on metal and, where electrons are trapped, the nearby metal or pair of metals whose spheres gain most s electrons in r²SCAN. Beside an H, those must also match the metals that hold the electrons in our DFT code. If that leaves no O or no metal, the most changed one is added, which is that within 4 Å whose 1s level the defect moves most, up or down. In, Ga and Zn count as bonded to O within 2.65, 2.35 and 2.5 Å, and to H within 2.45, 2.2 and 2.25, and H to O within 1.3.", "film's_making": "The film is modelled by 8 cubic, periodic and stoichiometric cells of 174 atoms, with no surface and no hydrogen of their own. A learned potential cooled each from a melt, at 10 K/ps from 1,900 to 700 K, at no pressure. r²SCAN relaxed the cells to zero pressure, though a cube keeps a shear stress of about 1 GPa, and aged them: it put a vacancy (neutral, and +2) or a proton at each O, or a hydride beside each metal atom, relaxed, undid that and relaxed again, and kept any form that was over 0.04 eV lower with no O–O or metal–metal bond. A wider search can still find lower ones. A sputtered or ALD film isn't made so, and its structure may differ.", "known_errors": "An initial-state shift can have the wrong sign beside a defect: in our first 450 or so defects, r²SCAN's hole added 0.4 to 1.0 eV at a hydroxyl, and took 0.3 to 1.0 eV from a metal with trapped electrons, 0.2 ± 0.1 from a hydride's metal and 0.1 ± 0.2 from an O beside a vacancy. Beside a charged defect that was alone, with no free carriers, the shifts would be roughly 0.2 eV higher for each positive charge and lower for each negative one, which can be 100% of them, and that isn't added. The few drawn atoms leave the zero of the shifts with a hole unsure by about 0.04 eV, or 8% of a shift of 0.5 eV. In five defects' cells, a cutoff of 600 eV or four k-points moved r²SCAN's shifts by at most 0.01 eV, or 2% of their mean size. Between gases, such shifts were within about 5% of those of PySCF with all electrons, though each metal had only two or three gases. No larger cell was tried, and no second code has repeated a film.", "lab_check": "Against hydroxyls' measured O 1s shifts in eight crystalline hydroxides and oxyhydroxides, r²SCAN's were 14% (0.16 eV) off on average, mostly too small, which passes our bar of 25%. LAK's and HSE06's were 12% off. In amorphous InGaZnO₄, ZnGa₂O₄ and ZnAl₂O₄, seven separations of O 1s from a metal's line, less the same in that metal's own oxide, were 92% (0.23 eV) off in r²SCAN, which misses that bar, though the sources themselves scatter by 0.1 to 0.3 eV. The shifts of metal–metal bonds in GaSe and InSe had the right sign and were 33% too small, but are too few for a test. No shift at a vacancy or a hydride was checked.", "series": "XPS shifts: pairs of H in oxygen vacancies in amorphous In–Ga–Zn oxide (In:Ga:Zn = 2:3:1)", "cell": {"name": "cell 8, site 137", "atoms_with_no_defect": "In24 Ga36 Zn12 O102", "side_Å": 12.92, "film's_density_g/cm³": 5.81}, "charge": "+2", "hydrogen_is": "one H on metal and a hydroxyl", "metals_about_the_vacant_site_in_the_perfect_film": "In2Ga2", "atoms_within_4_Å_of_the_defect_or_described_below,_by_their_numbers_in_this_cell,_xyz_in_Å": "the vacant site: -0.03 0.59 -0.11; H 173: 0.00 0.00 0.00; H 174: 0.83 3.70 0.03; O 123: 1.40 3.90 0.79; Ga 55: -1.06 -0.75 -0.91; O 108: 0.45 3.55 -1.90; O 112: 1.95 1.55 -0.40; In 9: 2.21 -0.37 0.34; O 86: -0.69 5.39 0.18; Ga 26: 0.93 1.73 -1.93; O 148: -0.15 0.32 -2.54; Ga 38: 3.20 3.02 0.31; Ga 59: 0.32 5.43 1.78; O 76: 1.22 -1.35 1.87; O 77: -1.41 -2.11 0.72; Ga 44: -1.24 4.52 -1.39; Ga 48: 1.96 4.71 -2.16; O 78: -2.65 0.20 -0.70; In 1: 0.88 2.55 2.51; O 147: 1.94 6.19 -1.00; O 150: 2.10 -1.47 -1.42; O 84: -1.19 2.74 2.01; O 166: 3.38 3.66 -1.58; In 4: -2.61 1.92 0.74; O 136: -2.08 2.81 -1.14; O 152: -1.25 -2.32 -1.86; O 99: 2.88 2.03 1.99; Ga 41: 2.92 6.28 0.62; O 102: 0.80 4.47 3.32; O 154: 4.03 4.78 0.64; Ga 52: -2.43 -1.40 2.11; Ga 49: 0.63 -0.64 3.42; In 5: 0.33 -3.32 1.28; O 157: 1.67 -6.24 1.89; O 149: -0.45 6.05 -2.50; O 90: -3.21 0.25 1.96; Ga 42: 0.42 -5.67 -1.35; O 133: 2.24 1.34 -3.21; O 167: -1.18 -1.23 3.56", "atoms": [{"line": "O 1s of atom 123", "is": "a hydroxyl's O", "neighbours_(and_how_many_O_each_metal_has)": "Ga at 2.05 Å (6 O), Ga at 2.12 Å (5 O), In at 2.25 Å (5 O); H at 0.972 Å", "from_the_defect_Å": 0.97, "in_the_perfect_film": "Ga at 1.85 Å (5 O), Ga at 1.98 Å (5 O), In at 2.13 Å (5 O)", "moved_from_there_Å": 0.3, "initial-state_shift_in_r²SCAN_eV": 0.95, "of_which_the_change_from_the_perfect_film_eV": 1.58, "shift_with_the_hole_eV": {"r²SCAN": 1.47, "LAK": 1.59, "HSE06": 1.46}}, {"line": "Ga 2p of atom 55", "is": "the nearest metal to an H on metal", "neighbours": "O at 1.85, 1.87, 2.15 and 2.16 Å; H at 1.58 Å; nearest metal In at 3.29 Å", "from_the_defect_Å": 1.58, "in_the_perfect_film": "O at 1.86, 1.87, 1.94, 2.03 and 2.09 Å; nearest metal In at 3.03 Å", "moved_from_there_Å": 0.13, "initial-state_shift_in_r²SCAN_eV": 0.31, "of_which_the_change_from_the_perfect_film_eV": 0.06, "shift_with_the_hole_eV": {"r²SCAN": 0.15, "LAK": 0.16, "HSE06": 0.14}}], "other_atoms_within_4_Å": {"columns": "the atom (and its neighbours), its distance from the defect in Å, its initial-state shift in r²SCAN, and the change in that from the perfect film, in eV", "rows": ["O 108 (Ga3) 1.97 0.89 0.23", "O 112 (InGa2, was In2Ga2) 2.22 0.14 0.61", "In 9 (4 O and 1 H, was 6 O) 2.26 0.39 0.62", "O 86 (Ga3) 2.28 0.03 0.26", "Ga 26 (4 O, was 5 O) 2.35 0.50 0.10", "O 148 (In2Ga2) 2.45 0.69 0.23", "Ga 38 (6 O, was 5 O) 2.48 0.27 0.51", "Ga 59 (5 O) 2.51 0.15 0.34", "O 76 (In2Ga) 2.60 0.37 0.29", "O 77 (In2Ga2) 2.64 0.25 -0.06", "Ga 44 (5 O) 2.64 0.52 0.24", "Ga 48 (4 O, was 5 O) 2.66 0.61 0.27", "O 78 (InGa2) 2.72 0.13 0.23", "In 1 (5 O) 2.74 0.20 0.52", "O 147 (Ga3) 2.92 0.87 0.34", "O 150 (In2Ga) 2.94 0.41 0.11", "O 84 (In3) 2.98 -0.17 0.23", "O 166 (InGa2) 3.02 0.49 0.45", "In 4 (5 O) 3.02 0.54 0.42", "O 136 (InGa2) 3.19 0.40 0.20", "O 152 (InGa2) 3.23 0.20 0.02", "O 99 (InGa2, was In2Ga) 3.29 0.01 0.39", "Ga 41 (4 O) 3.38 0.35 0.26", "O 102 (InGa2) 3.38 -0.27 0.23", "O 154 (Ga3) 3.43 0.20 0.31", "Ga 52 (4 O) 3.51 0.20 -0.05", "Ga 49 (4 O) 3.54 0.36 0.04", "In 5 (5 O) 3.57 0.33 0.14", "O 157 (Ga2Zn) 3.61 0.09 0.23", "O 149 (InGa2, was InGa3) 3.68 0.58 0.10", "O 90 (In2Ga) 3.77 0.02 0.03", "Ga 42 (4 O) 3.83 0.45 0.14", "O 133 (In2Ga) 3.91 0.27 0.23", "O 167 (Ga2Zn2) 3.95 0.74 0.10"]}, "initial-state_shifts_in_r²SCAN_of_the_cell's_100_O_other_than_a_hydroxyl's": {"mean_change_from_the_perfect_film_of_the_21_within_4_Å_eV": 0.23, "greatest_eV": {"here": 1.07, "at_the_same_sites_in_the_perfect_film": 0.98}, "number_over_+0.8_eV": {"here": 4, "at_the_same_sites_in_the_perfect_film": 3}}, "rough_addition_to_the_shifts_beside_the_defect_if_it_were_alone,_with_no_background_or_free_carriers,_as_a_point_charge_in_the_film's_calculated_static_permittivity_eV": 0.41, "mean_seconds_for_one_hole_on_16_vCPUs,_with_the_last_two_starting_from_r²SCAN's_orbitals": {"the start in PBEsol": 286, "r²SCAN": 439, "LAK": 481, "HSE06": 3032}, "run_times": ["r²SCAN ground state, with core levels and field gradients, in VASP, 2 runs (174 to 175 atoms): 580 to 685 s each on 16 vCPUs (Intel Xeon).", "single points with a core hole in r²SCAN, then LAK, then HSE06, in VASP, 2 runs (175 atoms): 3,490 to 4,987 s each on 16 vCPUs (AMD EPYC, Intel Xeon).", "LAK ground state, with core levels and field gradients, in VASP (175 atoms): 824 s on 16 vCPUs (AMD EPYC).", "HSE06 ground state, with core levels and field gradients, in VASP (175 atoms): 4,775 s on 16 vCPUs (AMD EPYC)."]}